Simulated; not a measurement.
{"formula": "PbNiCr2O8", "space_group": "P-3m1", "property": "electric field gradients and quadrupole couplings", "method": {"name": "r²SCAN+U (U = 2.4 eV on Ni and 1 eV on Cr)", "program": "our DFT code", "known_error": "In our tests on 74 crystals, none a known magnet or with a U, 83 quadrupole couplings lay typically 10% from the measured ones, but small ones can be far off, and in four salts with nearly degenerate d orbitals Fe's Mössbauer splittings were mostly 1.6 to 3 times too large."}, "notes": ["The gradients are for atoms at rest. Vzz is the tensor's principal value of largest size. A coupling is the size of eQVzz/h, for the isotope's tabulated quadrupole moment Q (Stone, IAEA, INDC(NDS)-0833, 2021). A site's number counts its element's sites in the structure's order.", "Spin–orbit coupling is left out, which can move the gradients at and beside Pb. In our tests it moved some heavy elements' by next to nothing, and Bi's in Bi₂Se₃ by over half.", "The gradient at Ni is less sure than the known error says. In our repeats of gradients over 0.3 × 10²¹ V/m² that passed our other checks, our DFT code's and VASP's sizes differed by over a quarter at 17 of 48 sites of Ni and 12 of 44 of Ir, against 4% of all others.", "We haven't compared a gradient at Pb with measurement, so the known error doesn't cover it.", "The gradients are those of the magnetic state, whose order, uneven filling of the orbitals or slight distortion can give a site a gradient or an asymmetry that the structure's symmetry forbids. Where it makes a site's atoms differ, the largest is given. An NQR line leaves out the hyperfine field of that order, which would split it.", "The remaining notes are on the crystal's structure and ground state.", "In our tests on oxides of divalent Mn or Ni, the gap in r²SCAN with a U was mostly too narrow, by up to 1.8 eV.", "With spin–orbit coupling a gap in r²SCAN+U is usually too narrow, so it needn't be nearer the real one than the gap without.", "r²SCAN+U can choose the wrong magnetic order, or give one to a crystal that really has none."], "caution": "The crystal's structure or ground state is in some doubt; see the notes after the results.", "structure": {"cell": {"a": 5.431, "c": 6.723}, "sites": [["Pb", "1a", 0, 0, 0], ["Ni", "1b", 0, 0, 0.5], ["Cr", "2d", "1/3", "2/3", 0.2358], ["O", "2d", "1/3", "2/3", 0.9955], ["O", "6i", 0.1664, 0.8336, 0.311]], "relaxed_in": "r²SCAN+U (U = 2.4 eV on Ni and 1 eV on Cr)", "starting_structure": "a calculated one from the Alexandria database"}, "values": {"sites": {"Pb": {"Vzz_1e21_V_per_m2": -28.6, "asymmetry": 0.0}, "Ni": {"Vzz_1e21_V_per_m2": -0.158, "asymmetry": 0.0, "isotope": "61Ni", "quadrupole_coupling_size_MHz": 0.62, "highest_NQR_line_MHz": 0.31}, "Cr": {"Vzz_1e21_V_per_m2": 1.52, "asymmetry": 0.0, "isotope": "53Cr", "quadrupole_coupling_size_MHz": 5.52, "highest_NQR_line_MHz": 2.76}, "O1": {"Vzz_1e21_V_per_m2": 2.55, "asymmetry": 0.0, "Vzz_axis": "along c (towards a neighbouring Cr)", "isotope": "17O", "quadrupole_coupling_size_MHz": 1.58, "highest_NQR_line_MHz": 0.474}, "O2": {"Vzz_1e21_V_per_m2": 4.69, "asymmetry": 0.21, "Vzz_axis": "towards a neighbouring Cr", "isotope": "17O", "quadrupole_coupling_size_MHz": 2.9, "highest_NQR_line_MHz": 0.863}}}, "ground_state": {"method": "r²SCAN+U", "program": "our DFT code", "energy_above_hull_meV_per_atom": 35, "magnetic_order": "ferromagnetic", "kind_of_order_is_decided_in_this_method": false}, "notes_on_the_results": {"notes": ["By Löwdin's projections, O1's p orbital along the axis of Vzz holds 1.49 electrons, and the two across it 1.59 each on average; O2's p orbital along the axis of Vzz holds 1.53 electrons, and the two across it 1.64 each on average. These counts move charge from anions to cations, so they compare only between sites with like neighbours, and to about 0.03 electron. In our tests an imbalance of under 0.2 electron followed the gradient poorly.", "The remaining notes are on the crystal's structure and ground state.", "The magnetic order is undecided, since the lowest states are too close to rank with confidence."]}, "run_times": {"this_property": ["Our DFT code, r²SCAN+U single point with electric field gradients (12 atoms, 288 k-points, spin-polarised): 36 s on 4 vCPUs (Intel Xeon).", "Our DFT code, r²SCAN+U single point (12 atoms, 288 k-points, spin-polarised): 69 s on 4 vCPUs (Intel Xeon).", "Together these used 7.0 vCPU-minutes."]}}